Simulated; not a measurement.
{"formula": "ZrRh3B", "space_group": "Pm-3m", "property": "Seebeck coefficient against doping and temperature", "of": {"carriers": "holes"}, "method": {"name": "Boltzmann equation at a constant relaxation time, on r²SCAN's bands with spin–orbit coupling", "program": "The DFT code and BoltzTraP2 26.3.1", "known_error": "In our tests on six undoped semimetals at 300 K, it had the wrong sign in four, and missed the measured coefficients by 9 to 177 μV/K. In later tests with the DFT code on ScAs and WSi₂, whose bands overlap by over 1 eV, it had the right signs, and missed their small coefficients by up to 7 μV/K. Our only test on a doped crystal whose bands overlap by over 0.1 eV in r²SCAN was Cu₃SbSe₄, which is really a semiconductor, and there it missed measured coefficients by up to 340 μV/K."}, "notes": ["BoltzTraP2 interpolated the bands from 215 k-points that symmetry leaves distinct, and misses further points near the edges by about 1 meV.", "Each mass is that of one parabolic band with as many holes and the same conductivity or Seebeck coefficient. Those are of the holes alone, and count the undoped crystal's own among them.", "While one sign of carrier conducts, the coefficient depends on how the relaxation time changes with energy, and not on its length. The second set of values has scattering in proportion to the density of states, which in doped crystals missed measurements by more, nearly always falling short, and sometimes had the wrong sign. Among undoped semimetals it had the measured sign in CoSi, NbP, NbAs, TaAs and ScAs, but on r²SCAN's bands not in Fe₂VAl.", "Doping only moves the Fermi level in the static crystal's bands, which is crude at 10²¹ per cm³. Phonon drag and polarons are left out, and whether the crystal can be so doped or so heated isn't calculated."], "caution": "Some of these results are doubtful; see the notes after them.", "values": {"net_doping_per_cm3": [1e+18, 1e+19, 1e+20, 1e+21], "seebeck_coefficient_microvolt_per_K": {"300 K": [-11, -10, 6, 69], "600 K": [-5, -3, 25, 111], "900 K": [6, 8, 32, 129]}, "seebeck_coefficient_with_scattering_by_density_of_states_microvolt_per_K": {"300 K": [2, 2, 13, -124], "600 K": [1, 1, -1, -86], "900 K": [-5, -5, -9, -56]}, "conductivity_over_relaxation_time_1e18_per_ohm_m_s": {"300 K": [18, 18, 17, 46], "600 K": [19, 19, 19, 42], "900 K": [23, 23, 23, 40]}, "undoped_seebeck_coefficient_microvolt_per_K": {"300 K": -11, "600 K": -5, "900 K": 6}, "undoped_seebeck_coefficient_with_scattering_by_density_of_states_microvolt_per_K": {"300 K": 2, "600 K": 1, "900 K": -5}, "undoped_conductivity_over_relaxation_time_1e18_per_ohm_m_s": {"300 K": 18, "600 K": 19, "900 K": 23}, "undoped_carriers_of_each_sign_per_cm3": {"300 K": 8.3e+19, "600 K": 1e+20, "900 K": 1.5e+20}, "fermi_level_below_the_valence_band_top_eV": {"300 K": [0.3, 0.31, 0.39, 0.55], "600 K": [0.29, 0.3, 0.35, 0.51], "900 K": [0.26, 0.27, 0.3, 0.47]}, "conductivity_mass_in_electron_masses": {"300 K": [0.25, 0.25, 0.27, 0.61], "600 K": [0.29, 0.29, 0.34, 0.69], "900 K": [0.41, 0.42, 0.47, 0.78]}, "seebeck_mass_in_electron_masses": {"300 K": [0.22, 0.22, 0.29, 2.4], "600 K": [0.34, 0.35, 0.5, 2.2], "900 K": [0.64, 0.65, 0.81, 2.2]}, "highest_power_factor_over_relaxation_time_1e10_W_per_m_K2_s": {"300 K": 22, "600 K": 51, "900 K": 66}, "doping_at_that_power_factor_per_cm3": {"300 K": 1e+21, "600 K": 1e+21, "900 K": 1e+21}, "seebeck_coefficient_at_that_power_factor_microvolt_per_K": {"300 K": 69, "600 K": 111, "900 K": 129}, "overlap_of_these_bands_eV": 0.45}, "structure": {"cell": {"a": 4.11}, "sites": [["Zr", "1a", 0, 0, 0], ["Rh", "3c", 0, 0.5, 0.5], ["B", "1b", 0.5, 0.5, 0.5]], "relaxed_in": "r²SCAN", "starting_structure": "a calculated one from the Materials Project"}, "ground_state": {"method": "r²SCAN", "program": "dft", "energy_above_hull_meV_per_atom": 36, "magnetic_order": "none"}, "notes_on_the_results": {"notes": ["The undoped crystal's own electrons and holes change the coefficient by 10 μV/K or more up to 10²⁰ per cm³ at 300 K, up to 10²⁰ at 600 K and up to 10²¹ at 900 K, and the second set's often at heavier doping and lower temperature too. Those values, of which some even have their sign reversed, hang on the overlap, and on giving electrons and holes the same relaxation time. r²SCAN can close a real gap. HSE06 gives these bands no gap.", "The bands have an overlap of 0.45 eV, against an overlap of 0.52 eV without spin–orbit coupling. A narrow gap or an overlap can change much with the method, and these results with it.", "Within 0.3 eV of their top, the valence bands have maxima at R (one valley). Valleys with a barrier of under 15 meV between them count as one.", "If the real crystal has a gap, even HSE06 may leave it too narrow or closed, since the structure was relaxed without one, which can move the bonds that set it.", "The undoped values hang on the overlap, and the coefficient above all on the assumption that electrons and holes have the same relaxation time. At 300, 600 and 900 K the two sets disagree even in its sign, so the bands alone don't settle it.", "The highest power factor is sought among the dopings of 10¹⁷ to 10²¹ per cm³ that give the coefficient the carriers' own sign, and leave the Fermi level within 0.5 eV of the overlap. At 300, 600 and 900 K it is still rising at one of those limits. At 300 K its coefficient is under 100 μV/K in size, so the carriers' own conduction of heat would leave a poor thermoelectric."]}, "run_times": {"this_property": ["r²SCAN+SOC single point with band energies (5 atoms, 686 k-points, bands at 35 k-points): 14 s on 4 vCPUs (AMD EPYC).", "r²SCAN+SOC single point with band energies, 2 runs (5 atoms, 686 k-points): 9 s (bands at 93 k-points) and 11 s (bands at 115 k-points) on 16 vCPUs (AMD EPYC).", "BoltzTraP2, band interpolation and Boltzmann transport (5 atoms, 9 bands, 215 irreducible k-points): 12 s on 4 vCPUs (AMD EPYC).", "BoltzTraP2, band interpolation and search for valleys (5 atoms, 9 bands, 215 irreducible k-points): 5 s on 4 vCPUs (AMD EPYC).", "Together these used 7.4 vCPU-minutes."]}}